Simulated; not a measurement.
{"step": "SiF2I* → SiFI* + F*", "face": "CoSi₂(111)", "about": "Part of a network of reactions for the thermal atomic layer deposition of CoSi2 on itself. The slab was cut from the crystal at rev-vdW-DF2's lattice (a = 5.349 Å), and is 10.7 Å thick, with its lowest 50% of atoms held and Si outermost. In rev-vdW-DF2 it had the lowest surface energy of 18 endings of 9 low-index faces that aren't polar, each in its smallest cell, at chemical potentials midway between those of the film's equilibria with its two neighbouring solids. In rev-vdW-DF2's tests of this slab with Cl, CO and an adatom, a finer k-mesh than the energies' moved an energy of adsorption by up to 0.02 eV (1.6%), a wider cell (where the site was the same) by 0.01 eV (1.2%), and more held layers by 0.09 eV (7.5%), where the percentages are of those energies' mean size.", "method": "Plane-wave PAW DFT in our DFT code. rev-vdW-DF2 made the structures and vibrations, from starts that learned potentials proposed, and r²SCAN+rVV10, optB88-vdW and RPBE are single points on those structures. optB88-vdW is close kin to rev-vdW-DF2, so their agreement shows little, and RPBE has no dispersion, so it binds large fragments too weakly. A star marks what is adsorbed. Each fragment is alone in its cell on a clean face, where a film that grows is crowded and rough. Energies are electronic, with no zero-point energy unless they say so. The slab is Co36Si72, with its lowest 54 atoms held, in a cell of 1.12 nm² by 27.5 Å, with a dipole correction. Its k-mesh is 2×2 shifted for structures and 3×3 shifted for energies, which are extrapolated from a Gaussian smearing of 0.2 eV. Each energy had a search for lower electronic states. rev-vdW-DF2's also tested for a magnet, and the other methods have spin only where it found one. Wavenumbers are with the slab held still, so by the reduced mass the stretch of a bond to one of its atoms is too low, by up to about half where that atom is much the lighter. Reactants and products are each at their lowest found, and apart, from runs that aren't among those timed here. Atoms count as bonded within 1.22 times the sum of their covalent radii plus 0.1 Å, and hollows of different stacking aren't told apart.", "search": "The learned potential PET-MAD began 18 scans and 40 guesses with the bonds half made, and refined the lowest, which it also tried at 24 other places. Another learned potential climbed from 32 copies of the lowest tops. DFT tried 3 of the lowest paths, and a lower one may exist. Moves between sites and conformers are taken to be faster than the step. One calculator jumped between all these structures, which is the likely cause of any warning on its trajectory's energy.", "known_errors": ["Against 15 barriers of small molecules on Ru, Rh, Ir and NiAl, derived from measurements (three are those of functionals that match molecular beams, one of them RPBE), the mean absolute error was 0.41 eV (46% of the mean size) in rev-vdW-DF2, 0.50 (55%) in r²SCAN+rVV10, 0.35 (39%) in optB88-vdW and 0.16 (18%) in RPBE. On average rev-vdW-DF2 put the 7 from the gas 0.56 eV (77%) too low, the 5 splittings on the surface 0.29 eV (31%) too low and the 3 recombinations 0.28 eV (22%) too high. In rev-vdW-DF2, 29 differences between them of over 0.2 eV (0.87 on average) were 58% off, and 86% had the right sign. So rev-vdW-DF2 missed our pass mark (0.2 eV and 25%, with differences under 50% off and 85% right in sign). RPBE met it. Trends between faces are barely tested. No measured case had a halogen, a precursor or a large ligand, or was on Mo or a silicide.", "A random 162 steps were searched again on PET-MAD alone, about three times as hard and from another seed. In rev-vdW-DF2 its top was over 0.1 eV lower (about 14% of a typical barrier) in 24, and that much higher in 11. Only 10 of the lower ones were converged saddles that lead to the products, and those were at most 0.5 eV lower.", "As a test of the program alone, VASP made r²SCAN+rVV10 single points on the same structures for 1099 steps of smaller fragments without spin. Its barriers differed from our DFT code's by a mean 0.004 eV (0.6% of their mean size), and by at most 0.03."], "outcome": "The top is a saddle that was converged on DFT's forces, with a negative curvature along its mode. DFT relaxations from its two sides gave the structures before and after it. Those could stop at 0.05 eV/Å, so either may be a shelf and no true minimum.", "top_above_the_reactants_eV": {"rev-vdW-DF2": 0.54, "r²SCAN+rVV10": 0.54, "optB88-vdW": 0.56, "RPBE": 0.53, "range": "0.03 eV, 6% of their mean size (0.02 eV without RPBE)"}, "reaction_energy_eV": {"rev-vdW-DF2": 0.37, "r²SCAN+rVV10": 0.31, "optB88-vdW": 0.4, "RPBE": 0.32, "range": "0.09 eV, 26% of their mean size (0.09 eV without RPBE)", "signs": "agree"}, "rates": {"about": "By transition-state theory, at kT/h over the highest in free energy of the top and the two sides, with no tunnelling, diffusion or count of equivalent paths. Where two fragments meet, a constant is per site, and is to be multiplied by both coverages. The adsorbate's atoms vibrate harmonically on a rigid slab, with imaginary modes and those under 50 cm⁻¹ raised to that, which understates the entropy of what is loosely bound.", "°C": [200, 300, 400], "forward": {"rev-vdW-DF2_zero_point_change_to_the_top_eV": -0.03, "rev-vdW-DF2_prefactor_over_the_top_at_300_°C_per_s": "3.0e+12", "log10_rate_constant_per_s": {"rev-vdW-DF2": [7.0, 8.0, 8.7], "r²SCAN+rVV10": [7.0, 8.0, 8.7], "optB88-vdW": [6.7, 7.7, 8.5], "RPBE": [7.1, 8.0, 8.7], "range": [0.4, 0.3, 0.2], "range_without_RPBE": [0.3, 0.3, 0.2]}}, "backward": {"rev-vdW-DF2_zero_point_change_to_the_top_eV": -0.01, "rev-vdW-DF2_prefactor_over_the_top_at_300_°C_per_s": "2.3e+12", "log10_rate_constant_per_s": {"rev-vdW-DF2": [10.6, 11.0, 11.2], "r²SCAN+rVV10": [10.1, 10.5, 10.8], "optB88-vdW": [10.6, 11.0, 11.2], "RPBE": [10.2, 10.6, 10.9], "range": [0.5, 0.5, 0.4], "range_without_RPBE": [0.5, 0.5, 0.4]}}}, "in_rev-vdW-DF2": {"apart": {"SiF2I*": "Si to 1 Co and 1 Si", "F*": "F to 1 Si", "SiFI*": "Si to 1 Co and 1 Si"}, "along_the_path": {"before": {"eV_against_the_top_on_the_structures_mesh": -0.52, "parting_F1–Si2_Å": 1.62, "bonded": "Si to 1 Co and 2 Si; I to 1 Si"}, "top": {"eV_against_the_top_on_the_structures_mesh": 0.0, "parting_F1–Si2_Å": 2.32, "bonded": "F to 1 Si; Si to 1 Co and 2 Si"}, "after": {"eV_against_the_top_on_the_structures_mesh": -0.1, "parting_F1–Si2_Å": 3.01, "bonded": "F to 1 Si; Si to 1 Co and 1 Si"}}, "at_the_top": {"bonds_to_the_slab_Å": {"F1–Si(s)": [1.7], "Si2–Co(s)": [2.17], "Si2–Si(s)": [2.62, 2.77]}, "own_bonds_Å": {"Si2–F3": 1.61, "Si2–I4": 2.46}, "bader_charge_e": -0.57, "bader_charges_e": {"F1": -0.87, "Si2": 1.57, "F3": -0.85, "I4": -0.42}, "work_function_eV": {"clean": 5.15, "with_it": 5.16}, "d_band_centre_of_the_bonded_atoms_when_clean_eV": -1.26, "largest_move_of_a_slab_atom_Å": 0.22, "wavenumbers_cm-1": "123i 22 28 73 106 156 180 199 245 426 507 832", "structure_Å": "F1 0.00 0.00 1.79; Si2 1.65 1.63 1.67; F3 0.58 2.43 2.55; I4 3.25 0.85 3.38; Si(s) -0.07 0.15 0.09; Co(s) 1.87 1.33 -0.47; Si(s) 1.93 3.63 0.01"}}, "run_times": ["a search for a fragment's poses with the learned potential PET-MAD (112 atoms): 576 s on 16 vCPUs (Intel Xeon).", "a search for a step's saddles with the learned potential PET-MAD (112 atoms): 1,384 s on 16 vCPUs (AMD EPYC).", "rev-vdW-DF2 search for a saddle and its ends in our DFT code, with the learned potential PET-MAD choosing the steps, 2 runs (112 atoms): 579 to 1,348 s each on 16 vCPUs (AMD EPYC, Intel Xeon).", "rev-vdW-DF2 relaxation of a slab in our DFT code (108 atoms): 32 s on 16 vCPUs (AMD EPYC).", "rev-vdW-DF2 single point on a slab in our DFT code, with a search for lower electronic states, 3 runs (108 to 112 atoms): 19 to 450 s each on 16 vCPUs (AMD EPYC, Intel Xeon).", "r²SCAN+rVV10 single point on a slab in our DFT code, with a search for lower electronic states, 2 runs (108 to 112 atoms): 115 to 196 s each on 16 vCPUs (AMD EPYC).", "optB88-vdW single point on a slab in our DFT code, with a search for lower electronic states, 2 runs (108 to 112 atoms): 45 to 54 s each on 16 vCPUs (AMD EPYC).", "RPBE single point on a slab in our DFT code, with a search for lower electronic states, 2 runs (108 to 112 atoms): 34 to 38 s each on 16 vCPUs (AMD EPYC).", "searches for saddles and their ends with a learned potential, and not DFT (112 atoms): 21 s on one shared H100.", "rev-vdW-DF2 force constants of an adsorbate by finite differences in our DFT code (112 atoms): 410 s on 16 vCPUs (AMD EPYC)."]}